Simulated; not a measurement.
{"formula": "Y2ScIrGa3Ge2", "space_group": "Amm2", "property": "surface energy and work function", "of": {"face": "(0 0 1)", "terminations": ["2 Ga, with Ir at 0.73 Å beneath it as cut", "Ga, with 2 Y at 0.14 Å beneath it as cut"]}, "method": {"name": "r²SCAN on a slab", "program": "dft", "known_error": "In our r²SCAN tests, work functions were 0.2 eV too low on average and up to 0.7 (37 faces of 16 crystals), and five elements' mean surface energies within 21% of measurement; compounds' are untested."}, "notes": ["The surface stress is rough: in our test on one face of a metal, it went from 0.8 to 1.9 N/m with the mesh and the thickness.", "The cut breaks 12.2 Sc–Ga (3.18 to 3.27 Å), 8.2 Ga–Ge (2.66 to 2.68 Å), 8.2 Y–Ga (3.18 Å), 8.2 Y–Ge (2.95 Å), 4.1 Y–Sc (3.61 Å), 4.1 Y–Y (3.62 Å) and 2.0 Sc–Ir (2.71 Å) bonds per nm², for the two new faces together.", "The slab's two sides differ, so its energy and stress are their means, and any pair of numbers is in the order of the terminations.", "The slab is bare and stoichiometric. A learned potential (PET-OMat) chose its cut and starting positions, from which r²SCAN relaxed it, with its middle held. A reconstruction may have been missed, and no other thickness was tried.", "The values leave out spin–orbit coupling."], "structure": {"cell": {"a": 4.154, "b": 11.795, "c": 6.929}, "sites": [["Y", "4d", 0, 0.2061, 0], ["Sc", "2a", 0, 0, 0.3861], ["Ir", "2a", 0, 0, 0.7776], ["Ga", "2b", 0.5, 0, 0.0209], ["Ga", "4e", 0.5, 0.1168, 0.6716], ["Ge", "4e", 0.5, 0.1599, 0.292]], "relaxed_in": "r²SCAN", "starting_structure": "a calculated one from the Open Quantum Materials Database", "slab": {"atoms": 27, "thickness_A": 10.4, "surface_cell": {"a": 4.15, "b": 11.8, "gamma": 90.0}}}, "values": {"mean_surface_energy_J_per_m2": 1.2, "work_function_eV": [4.56, 2.93], "mean_tensile_surface_stress_averaged_over_directions_N_per_m": 0.7, "outer_atoms_move_out_from_slab_middle_A": [{"Ga": -0.25}, {"Ga": 0.09}]}, "ground_state": {"method": "r²SCAN", "program": "dft", "energy_above_hull_meV_per_atom": 3, "magnetic_order": "none"}, "notes_on_the_results": {"notes": ["Another cut of this face gives 1.24 J/m², as the mean of its two sides."]}, "run_times": {"this_property": ["The learned potential PET-OMat, first guess at the structure, which DFT may not use (9 atoms): 8 s on 4 vCPUs (Intel Xeon).", "The learned potential PET-OMat, screening and relaxations of candidate slabs, 3 runs (at most 112 atoms): from 52 s (1 face) to 3.0 min (12 faces) on 16 vCPUs (AMD EPYC), summing to 4.8 min.", "r²SCAN relaxation in a fixed cell, 4 runs (27 atoms, cell with vacuum): from 54 s (54 k-points, 5 steps) to 1.9 min (36 k-points, 5 steps) on 16 vCPUs (Intel Xeon), summing to 5.3 min.", "r²SCAN single point, 7 runs: from 28 s (27 atoms, 65 k-points, cell with vacuum) to 1.7 min (27 atoms, 104 k-points, cell with vacuum) on 16 vCPUs, summing to 6.0 min.", "Together these used 4.3 vCPU-hours.", "These runs were for 4 cuts of its faces together."]}}